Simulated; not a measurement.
{"title": "CHF₃ breaking the Si–O back bond of (*O)₂SiF₂, on α-quartz SiO₂(0001) with 9.7 geminal silanols per nm²", "sort": "cleavage of a back bond", "process": "chemical etching, by neutral molecules or atoms in a vacuum, with no ions, light or solvent", "equation": "(*O)₂SiF₂ + CHF₃(g) → (*O)SiF₃ + *OCHF₂", "notation": "A star marks an atom that is bound to the rest of the solid, a dot a dangling bond, and (g) one molecule or atom in the gas.", "surface": "α-quartz SiO₂(0001) with 9.7 geminal silanols per nm². On the reacting Si atom, F and F took the place of OH and OH.", "molecules": ["CHF₃, trifluoromethane"], "series": [{"series": "A molecule breaks one of a surface atom's bonds (the proton's relay: none; the surface: α-quartz SiO₂(0001) with 9.7 geminal silanols per nm²; the site: 1; the bond: to *O (a back bond); the atom's end groups: F₂; the atom's bonds to the solid: 2)", "what_changes": "the etchant", "here": "CHF₃"}, {"series": "A molecule breaks one of a surface atom's bonds (the etchant: CHF₃; the proton's relay: none; the atom's end groups: F₂; the atom's bonds to the solid: 2; the kind of bond: one to the solid)", "what_changes": "the surface and its site", "here": "α-quartz SiO₂(0001) with 9.7 geminal silanols per nm²; site 1; (*O)₂SiF₂; bond to *O (a back bond)"}, {"series": "A molecule breaks one of a surface atom's bonds (the etchant: CHF₃; the proton's relay: none; the surface: α-quartz SiO₂(0001) with 9.7 geminal silanols per nm²; the site: 1; the atom's end groups at first: F₂; the kind of bond: one to the solid; the earlier steps' gas: HF)", "what_changes": "the number of earlier steps on that atom", "here": "0, (*O)₂SiF₂, bond to *O (a back bond)"}], "method": {"slab": "The slab was cut from the bulk crystal, with five planes of Si. Its lowest layers are held at the bulk's places, and their cut bonds are capped with OH. Its top was annealed with the learned potential PET-MAD-S 1.6, and r²SCAN+rVV10 then chose among several forms. For this record DFT relaxed all but the 56 held atoms of the slab's 145 (Si₃₅H₂₆O₈₂F₂), in a periodic cell of 12.88 by 12.88 Å at 120° (1.44 nm²) that is 25 Å high. The cell's sides and the held atoms' places were set beforehand, with our DFT code, another plane-wave PAW code.", "dft": "Plane-wave PAW DFT in VASP 6.6.1, with a cutoff of 500 eV, the Γ point alone, Gaussian smearing of 0.01 eV and a dipole correction. Each gas is one molecule in a box, at the same cutoff. The PAW datasets are VASP's C_GW_new, F_GW_new, H_GW, O_GW_new and Si, whose projectors are applied in real space on slabs. Structures were converged on r²SCAN+rVV10's own forces, to 0.03 eV/Å unless a doubt says otherwise, by our optimiser, in which a learned potential only chooses the next point. Each energy is then a single point from a fresh start, with its total moment held at a whole number. Where a closed shell on a slab had orbitals that polarise easily, or a narrow gap, a start with opposed moments was tried too, and a triplet if that won, if the gap was narrow or, in r²SCAN+rVV10, if one atom had filled and empty levels close together. A molecule with a small gap was tried at other total moments. Other methods began from r²SCAN+rVV10's moments, and on a slab kept an open shell's total. The lowest state is given, and that search can miss a lower one. The values in HSE06-D3(BJ), rev-vdW-DF2 and RPBE are such single points on r²SCAN+rVV10's structures, and not those methods' own minima or saddles. RPBE has no dispersion term, so can put a state that dispersion binds, as it does a large adsorbed molecule, far too high. Short launches in RPBE start each run, seed its spins, and print the charges of r²SCAN+rVV10's orbitals, which they then hold still. Their energies and forces, of which VASP can warn, aren't used. HSE06's exact exchange is on VASP's coarser grid (PRECFOCK = Fast), which by an estimate puts about 1% of such cases off by 0.02 to 0.05 eV, or over 10% of a small value.", "search": "Paths were searched with the potential PET-MAD (PET-MAD-S 1.6, learned from r²SCAN without spin), with D3(BJ) added. From 2 choices of reacting atoms it relaxed 179 poses with the bonds half made, tried to climb from 26 of them to saddles, and drove the bonds from 16 other starts, and found 11 paths, repeats included. 3 of the lowest paths were then tried in DFT. The record gives one that runs downhill from the gas if there is one, and otherwise the lowest, preferring those without side reactions. Each saddle has a negative curvature in DFT, and was followed down on both sides. A lower path, or another reaction altogether, may exist. Any barrier between the gas and the path's start wasn't searched for in DFT. Beside those counts, a second search from 40 new starts, with another learned potential, offered DFT no further path. The lowest product was also sought by a second search, from new starts.", "clusters": "A value “on a cluster” is the slab's in HSE06-D3(BJ), plus the named method's less HSE06-D3(BJ)'s on CH5F5O2Si2, which is cut from each structure around the reacting atoms, with H on its 4 cut bonds. A gas is its own cluster. Those runs are PySCF's, all-electron and scalar-relativistic (X2C), with density fitting and no counterpoise correction. The functionals are in x2c-TZVPPall with added diffuse functions, and the VV10 and rVV10 terms are evaluated on densities that were converged without them. CCSD(T) is on restricted Hartree–Fock orbitals in x2c-TZVPPall, with a frozen core, and without the empty natural orbitals that MP2 and HSE06 hardly fill. MP2 adds those orbitals and the step to x2c-QZVPPall with diffuse functions, without extrapolating. Whatever the cluster leaves out, such as most of a molecule's binding by dispersion, stays the hybrid's. As a test of the cut, the change from r²SCAN+rVV10 to HSE06-D3(BJ) in the barrier differs by 0.11 eV between cluster and slab, or 4% of that value. In six steps of deposition, ωB97M-V's values on a cluster lay a mean 0.07 eV (6%) from its values on the whole slab in our DFT code, mostly binding more, and 0.19 eV (25%) for one adsorption.", "zero_point_terms": "They are harmonic, from the vibrations of 11 atoms at and around the reacting bonds, with all the others held. DFT's are from central differences of 0.03 Å, which soften the turning of an X–H, so that a free H₂'s or HF's reads up to about 200i cm⁻¹. "}, "known_errors": ["Where 17 saddles from the same search were set against experiments, mostly for small molecules on silicon and metals, r²SCAN+rVV10's energy from the gas was off by 0.38 eV on average (70% of their mean size), and too low in 16. Against seven measured activation energies of eliminations from silanes, halodisilanes and germanes in the gas, r²SCAN+rVV10 with zero-point terms was off by 0.18 eV on average (8%), and missed our mark on the changes between like reactions (0.28 eV off, or about 100% of their mean size). On those molecules ωB97M-V (7%) and CCSD(T) (5%) met our marks. The highest step of one atom's removal didn't predict the measured activation energies of eight whole etches of Si and SiO₂, and missed our mark. Three of those, all by halogens or their atoms, had a stage for which no path to a stable product was found, and the other five were off by 0.8 eV on average (about 80%). These checks, and any counts of repeated searches, are from calculations in our DFT code, another code. The quickest 26 of 28 steps that were searched afresh in both codes had the same sort of outcome, though in one a search found only a part of the path. Their r²SCAN+rVV10 barriers and other energies differed by a mean 0.018 eV (under 2%), and by at most 0.05 eV but for two reaction energies (0.13 and 0.28 eV), whose searches probably found different products. The other 2 weren't compared.", "In a random 44 steps with a whole barrier, a harder search from another seed moved that by a mean 0.04 eV (3%), and lowered no highest saddle by over 0.05 eV, but in two it found only a barrier 0.3 or 0.5 eV (5 or 48%) higher. Of eight with a partial or stray path, it lowered one by 1.05 eV (75% of those barriers' mean). Of 11 with no barrier, it gave a saddle in one. ", "Energies are electronic ones, extrapolated to no smearing, with no zero-point, thermal or entropy terms and no spin–orbit coupling. They hold for this slab and coverage, and the slab's size wasn't varied for this case."], "reacting_bonds": {"mechanism_searched": "The reacting Si atom gains F, and the O atom from which it parts gains CHF₂.", "site_and_mechanism": "directly", "bonds_to_form": ["Si85–F148", "O78–C146"], "bonds_to_break": ["F148–C146", "Si85–O78"]}, "outcome": "One saddle was found on the path.", "values": [{"quantity": "barrier", "definition": "The energy of the saddle less that of the adsorbed complex. The path itself starts 0.12 eV above the latter, and no barrier between those two was calculated.", "eV": {"r²SCAN+rVV10": 2.79, "CCSD(T) on a cluster": 3.27, "HSE06-D3(BJ)": 3.22, "rev-vdW-DF2": 2.84, "RPBE": 3.76, "ωB97M-V on a cluster": 3.12}, "agreement": "The slab's 3 methods with dispersion span 0.43 eV, or 15% of r²SCAN+rVV10's value.", "zero_point_term_to_add_eV": {"r²SCAN+rVV10": -0.02}}, {"quantity": "saddle's energy from the gas", "definition": "The energy of the saddle less that of the reactants apart. It's negative where the saddle lies below the gas's level.", "eV": {"r²SCAN+rVV10": 2.43, "CCSD(T) on a cluster": 2.98, "HSE06-D3(BJ)": 2.94, "rev-vdW-DF2": 2.55, "RPBE": 3.78, "ωB97M-V on a cluster": 2.82}, "agreement": "The slab's 3 methods with dispersion agree on the sign, and span 0.51 eV, or 21% of r²SCAN+rVV10's value. RPBE, without dispersion, has the same sign as r²SCAN+rVV10.", "zero_point_term_to_add_eV": {"r²SCAN+rVV10": 0.0}}, {"quantity": "reverse barrier", "definition": "The energy of the saddle less that of the path's end.", "eV": {"r²SCAN+rVV10": 1.13, "CCSD(T) on a cluster": 1.36, "HSE06-D3(BJ)": 1.24, "rev-vdW-DF2": 0.93, "RPBE": 0.94, "ωB97M-V on a cluster": 1.23}, "agreement": "The slab's 3 methods with dispersion span 0.31 eV, or 27% of r²SCAN+rVV10's value.", "zero_point_term_to_add_eV": {"r²SCAN+rVV10": -0.06}}, {"quantity": "adsorption energy", "definition": "The energy of the adsorbed complex less that of the reactants apart. It's negative where the gas binds, before it reacts. Only places near the reacting sites were searched.", "eV": {"r²SCAN+rVV10": -0.36, "CCSD(T) on a cluster": -0.29, "HSE06-D3(BJ)": -0.28, "rev-vdW-DF2": -0.3, "RPBE": 0.02, "ωB97M-V on a cluster": -0.29}, "agreement": "The slab's 3 methods with dispersion agree on the sign, and span 0.08 eV, or 22% of r²SCAN+rVV10's value.", "zero_point_term_to_add_eV": {"r²SCAN+rVV10": 0.02}}, {"quantity": "reaction energy", "definition": "The energy of the path's end less that of the reactants apart. It's negative where the step releases energy. The product is the minimum in which this path ends, and may not be the lowest.", "eV": {"r²SCAN+rVV10": 1.3, "CCSD(T) on a cluster": 1.62, "HSE06-D3(BJ)": 1.7, "rev-vdW-DF2": 1.62, "RPBE": 2.85, "ωB97M-V on a cluster": 1.59}, "agreement": "The slab's 3 methods with dispersion agree on the sign, and span 0.40 eV, or 31% of r²SCAN+rVV10's value. RPBE, without dispersion, has the same sign as r²SCAN+rVV10.", "zero_point_term_to_add_eV": {"r²SCAN+rVV10": 0.06}}, {"quantity": "reaction energy to the lowest product found", "definition": "The same equation's energy, to the lowest product of a separate search over sites and conformers, which a learned potential proposed and DFT relaxed. No path to that product was calculated. This case's series take this value. Its route or site: directly. In it O77 is bonded to C146 and Si70; Si85 is bonded to F145, F148, F144 and O78; C146 is bonded to H147, O77, F150 and F149; F148 is bonded to Si85.", "eV": {"r²SCAN+rVV10": 0.67, "HSE06-D3(BJ)": 1.06, "rev-vdW-DF2": 0.96, "RPBE": 2.12}, "agreement": "The slab's 3 methods with dispersion agree on the sign, and span 0.39 eV, or 58% of r²SCAN+rVV10's value. RPBE, without dispersion, has the same sign as r²SCAN+rVV10."}], "rate_constants": {"about": "log₁₀ of rates in s⁻¹ over one saddle at one site, by harmonic transition-state theory. Each takes its method's energies, and r²SCAN+rVV10's quantum vibrations of the atoms that the zero-point terms cover, with those under 50 cm⁻¹ raised to that. The spread is that of the methods with dispersion. It isn't the whole error, since tunnelling, other paths, anharmonic motion and the other atoms' entropy are left out. None is given where a barrier is too low for the theory, or from a molecule that the method binds by under 3kT. They haven't been checked against measurements, and aren't rates of growth or etching.", "tables": [{"of": "From the gas over the saddle. It's for a free site and an ideal gas at 1 Torr, and holds while adsorbed molecules mostly desorb again. None is given where they would mostly fill the site.", "rates": [{"celsius": 25, "log10_per_second": {"r²SCAN+rVV10": -41.4, "CCSD(T) on a cluster": -50.6, "HSE06-D3(BJ)": -50.0, "rev-vdW-DF2": -43.4, "RPBE": -64.2, "ωB97M-V on a cluster": -48.0}, "spread_in_decades": 9.2}, {"celsius": 250, "log10_per_second": {"r²SCAN+rVV10": -23.6, "CCSD(T) on a cluster": -28.8, "HSE06-D3(BJ)": -28.5, "rev-vdW-DF2": -24.7, "RPBE": -36.6, "ωB97M-V on a cluster": -27.3}, "spread_in_decades": 5.2}, {"celsius": 600, "log10_per_second": {"r²SCAN+rVV10": -13.8, "CCSD(T) on a cluster": -17.0, "HSE06-D3(BJ)": -16.8, "rev-vdW-DF2": -14.5, "RPBE": -21.6, "ωB97M-V on a cluster": -16.1}, "spread_in_decades": 3.2}]}, {"of": "From the adsorbed complex over the saddle. The molecule can desorb instead, so this doesn't rank gases by how readily they react.", "rates": [{"celsius": 25, "log10_per_second": {"r²SCAN+rVV10": -36.5, "CCSD(T) on a cluster": -44.5, "HSE06-D3(BJ)": -43.7, "rev-vdW-DF2": -37.3, "RPBE": null, "ωB97M-V on a cluster": -41.9}, "spread_in_decades": 8.0}, {"celsius": 250, "log10_per_second": {"r²SCAN+rVV10": -16.5, "CCSD(T) on a cluster": -21.1, "HSE06-D3(BJ)": -20.6, "rev-vdW-DF2": -17.0, "RPBE": null, "ωB97M-V on a cluster": -19.6}, "spread_in_decades": 4.6}, {"celsius": 600, "log10_per_second": {"r²SCAN+rVV10": -5.8, "CCSD(T) on a cluster": -8.6, "HSE06-D3(BJ)": -8.3, "rev-vdW-DF2": -6.1, "RPBE": null, "ωB97M-V on a cluster": -7.7}, "spread_in_decades": 2.8}]}, {"of": "Backwards from the path's end over the saddle.", "rates": [{"celsius": 25, "log10_per_second": {"r²SCAN+rVV10": -5.7, "CCSD(T) on a cluster": -9.5, "HSE06-D3(BJ)": -7.6, "rev-vdW-DF2": -2.3, "RPBE": -2.4, "ωB97M-V on a cluster": -7.4}, "spread_in_decades": 7.2}, {"celsius": 250, "log10_per_second": {"r²SCAN+rVV10": 2.2, "CCSD(T) on a cluster": 0.1, "HSE06-D3(BJ)": 1.1, "rev-vdW-DF2": 4.1, "RPBE": 4.1, "ωB97M-V on a cluster": 1.3}, "spread_in_decades": 4.0}, {"celsius": 600, "log10_per_second": {"r²SCAN+rVV10": 6.5, "CCSD(T) on a cluster": 5.2, "HSE06-D3(BJ)": 5.8, "rev-vdW-DF2": 7.6, "RPBE": 7.6, "ωB97M-V on a cluster": 5.9}, "spread_in_decades": 2.4}]}]}, "states": {"about": "All of these are r²SCAN+rVV10's, unless a key names another method. An atom's number is its place in the cell, and a bonded neighbour is any atom within about 1.3 times the sum of the covalent radii, which at a saddle can be a mere contact. Energies count from the surface before the step, with any arriving gas far away. An imaginary wavenumber is from DFT's curvature along a direction that the optimiser's model gave, so its size is roughly a lower limit. Stiff vibrations are the harmonic ones above 1300 cm⁻¹, of the atoms around the reacting bonds alone. A slab's gap and edges are those of the whole thin slab at its k-points, surface states and underside included, so they aren't the material's own. Where a molecule has no bound empty level, its LUMO is a state of its box. The dipole is the whole cell's, and is positive where its positive end is on top. Bader's charges are from VASP's smooth valence density, in basins that critic2 found, and in tests lay up to 0.23 e from those of our DFT code (about 6% of Si's, and 10% of H's). ", "in_order": [{"state": "the surface before the step", "is": "a minimum", "lengths_Å": {"Si85–O78": 1.6}, "bonded_neighbours_Å": {"O78": "Si85 1.60, Si66 1.63", "Si85": "F145 1.58, F144 1.58, O77 1.60, O78 1.60"}, "bader_charges_e": {"O78": -1.63, "Si85": 3.27}, "gap_eV": {"r²SCAN+rVV10": 6.22, "HSE06-D3(BJ)": 7.41}, "band_edges_from_the_vacuum_eV": {"r²SCAN+rVV10": {"highest_filled": -8.17, "lowest_empty": -1.95}, "HSE06-D3(BJ)": {"highest_filled": -9.11, "lowest_empty": -1.7}}, "dipole_e_Å": -0.09, "angles_deg": {"Si85–O78–Si66": 138}}, {"state": "the arriving gas", "is": "a molecule of CHF₃", "lengths_Å": {"F148–C146": 1.34}, "stiff_vibrations_per_cm": [1368, 1372, 3106], "bonded_neighbours_Å": {"C146": "H147 1.09, F148 1.34, F150 1.34, F149 1.34", "F148": "C146 1.34"}, "bader_charges_e": {"C146": 1.88, "F148": -0.67}, "homo_lumo_gap_eV": {"r²SCAN+rVV10": 9.81, "HSE06-D3(BJ)": 10.62}}, {"state": "the adsorbed complex", "is": "a minimum off the path, the lowest that was found with the gas whole, which may lie at another site", "energy_eV": -0.36, "lengths_Å": {"F148–C146": 1.36, "F148–H138": 2.07, "H147–O136": 2.34}, "stiff_vibrations_per_cm": [1361, 1385, 3144], "bonded_neighbours_Å": {"O136": "H142 0.98, Si90 1.61", "H138": "O132 0.97", "C146": "H147 1.09, F150 1.33, F149 1.34, F148 1.36", "H147": "C146 1.09", "F148": "C146 1.36"}, "bader_charges_e": {"O136": -1.52, "H138": 0.7, "C146": 1.83, "H147": 0.17, "F148": -0.68, "sum over the atoms from the gas": -0.01}, "gap_eV": {"r²SCAN+rVV10": 6.23, "HSE06-D3(BJ)": 7.43}, "dipole_e_Å": -0.19}, {"state": "the path's start", "is": "a minimum", "energy_eV": -0.24, "lengths_Å": {"Si85–F148": 3.19, "O78–C146": 3.79, "F148–C146": 1.37, "Si85–O78": 1.59}}, {"state": "the saddle", "is": "a saddle", "energy_eV": 2.43, "lengths_Å": {"Si85–F148": 1.72, "O78–C146": 2.21, "F148–C146": 2.67, "Si85–O78": 1.72}, "angles_deg": {"C146–F148–Si85": 86, "O78–Si85–F148": 85, "F148–C146–O78": 56, "Si85–O78–C146": 103}, "stiff_vibrations_per_cm": [1303, 1489, 3229], "bonded_neighbours_Å": {"O78": "Si66 1.67, Si85 1.72", "Si85": "F144 1.60, F145 1.63, F148 1.72, O77 1.70, O78 1.72", "C146": "H147 1.08, F149 1.25, F150 1.26", "F148": "Si85 1.72"}, "bader_charges_e": {"O78": -1.51, "Si85": 3.29, "C146": 1.63, "F148": -0.85, "sum over the atoms from the gas": -0.12}, "gap_eV": {"r²SCAN+rVV10": 2.98, "HSE06-D3(BJ)": 4.34}, "dipole_e_Å": 0.16}, {"state": "the path's end", "is": "a minimum", "energy_eV": 1.3, "lengths_Å": {"Si85–F148": 1.58, "O78–C146": 1.35, "F148–C146": 2.73, "Si85–O78": 3.11}, "stiff_vibrations_per_cm": [1326, 1434, 3189], "bonded_neighbours_Å": {"O78": "C146 1.35, Si66 1.65", "Si85": "F144 1.56, F148 1.58, F145 1.60, O77 1.61", "C146": "H147 1.09, O78 1.35, F150 1.36, F149 1.39", "F148": "Si85 1.58"}, "bader_charges_e": {"O78": -1.41, "Si85": 3.28, "C146": 1.7, "F148": -0.84, "sum over the atoms from the gas": -0.27}, "gap_eV": {"r²SCAN+rVV10": 6.29, "HSE06-D3(BJ)": 7.47}, "dipole_e_Å": -0.3}]}, "structures": {"about": "Positions in Å of the reacting groups and the atoms that hold them, with the vacuum along +z. The minima and saddles are r²SCAN+rVV10's. The slab is periodic in its plane, so two bonded atoms may be printed a cell apart.", "the path's start": "Si66 4.19 1.03 12.50; O77 1.46 -1.02 13.05; O78 3.76 0.06 13.74; Si85 2.48 -0.75 14.25; F144 1.73 0.00 15.42; F145 2.99 -2.11 14.89; C146 3.86 1.19 17.35; H147 3.73 1.99 16.62; F148 4.31 0.06 16.73; F149 2.72 0.88 17.97; F150 4.77 1.51 18.28", "the saddle": "Si66 4.14 0.98 12.62; O77 1.59 -0.94 13.02; O78 3.58 0.20 13.99; Si85 2.55 -1.10 14.41; F144 1.42 -0.66 15.45; F145 2.69 -2.71 14.15; C146 3.82 1.29 15.90; H147 3.79 2.16 15.27; F148 3.67 -1.37 15.69; F149 2.83 0.99 16.62; F150 4.90 0.79 16.31", "the path's end": "Si66 4.28 1.14 12.48; O77 1.52 -1.34 13.39; O78 3.95 0.26 13.84; Si85 2.05 -2.03 14.74; F144 1.16 -1.86 16.02; F145 2.03 -3.60 14.46; C146 3.58 0.81 15.02; H147 3.48 1.89 15.05; F148 3.58 -1.92 15.13; F149 2.34 0.28 15.37; F150 4.43 0.42 16.00"}, "run_times": ["search for the lowest product with the learned potential PET-MAD and D3(BJ) (150 atoms): 933 s on 16 vCPUs (AMD EPYC).", "search for the step's paths with the learned potential PET-MAD and D3(BJ) (150 atoms): 8,880 s on 16 vCPUs (AMD EPYC).", "starts for a second search with the learned potential PET-MAD and D3(BJ) (150 atoms): 687 s on 8 vCPUs (AMD EPYC).", "searches for saddles and their ends with a learned potential, and not DFT (150 atoms): 260 s on one shared H100.", "first guesses at the step's saddles with the learned potential PET-MAD and D3(BJ) (150 atoms): 726 s on 16 vCPUs (AMD EPYC).", "relaxations with a learned potential, and not DFT (150 atoms): 75 s on one shared H100.", "checks of the proposed structures with the learned potential PET-MAD and D3(BJ) (150 atoms): 55 s on 8 vCPUs (AMD EPYC).", "single points of a molecule or a capped cluster in HSE06-D3(BJ), ωB97M-V, r²SCAN+rVV10, in a triple-zeta basis, in PySCF, 5 runs (5 to 15 atoms): 31 to 145 s each on 8 vCPUs (AMD EPYC, Intel Xeon).", "CCSD(T) of a molecule or a capped cluster in a triple-zeta basis, with MP2 in a quadruple-zeta one, in PySCF, 2 runs (5 to 10 atoms): 25 to 108 s each on 8 vCPUs (AMD EPYC, Intel Xeon).", "CCSD(T) of a molecule or a capped cluster in a triple-zeta basis, with MP2 in a quadruple-zeta one, in PySCF, 3 runs (15 atoms): 1,097 to 1,305 s each on 16 vCPUs (AMD EPYC, Intel Xeon)."]}